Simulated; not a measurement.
{"formula": "NaGaTeO5", "space_group": "C2/c", "property": "orbital make-up of the electronic states", "method": {"name": "r²SCAN, with Löwdin's projections of the states", "program": "our DFT code", "known_error": "In our tests on 61 crystals, our DFT code and VASP agreed within 0.05 eV on a centre and 1 point on a share nine times in ten, but another choice of orbitals often changes a share by 10 to 60% of itself, and typically moves a centre by 0.1 eV, or by 0.3 for an early metal's d and 0.7 for a metal's p."}, "notes": ["Our DFT code projects the states on free atoms' orbitals, made orthogonal by Löwdin's method, and our own script averages over energy, so counts and shares are approximate.", "A shell's centre is the mean energy of the middle 80% of its filled states, over all its element's atoms, and its marks are the means around their 10% and 90% points. Its count includes its share of the bonds, so a formally empty shell has one too.", "What a shell has below the lowest energy that is counted, as in the 2s bands of N, O and F, is left out, so its count can be short.", "Energies are from the valence-band top, and states are counted down to −12 eV, or −17 for Ga 4s and Te 5s. A shell may have gaps between its marks, so its centre is a mean and needn't be a level. Weight in a distant band can pull a mark far out, and the centre too.", "The shares of the highest filled and the lowest empty state are means over any states that are degenerate with them. Those within 0.3 eV can differ, since a flatter band nearby can outweigh that state.", "The rest of the states lies in shells that aren't named, such as most elements' outer s, or in no orbital, as between the atoms. Most metals' empty p shells aren't projected on, so their neighbours' counts and shares take in part of that weight.", "These states are calculated without spin–orbit coupling, which would split Te 5p.", "The remaining notes are on the crystal's structure and ground state.", "The gap in r²SCAN is typically 20 to 30% too narrow, by our tests."], "structure": {"cell": {"a": 6.675, "b": 8.992, "c": 7.277, "beta": 114.9}, "sites": [["Na", "4e", 0, 0.3353, 0.25], ["Ga", "4e", 0, 0.6908, 0.25], ["Te", "4a", 0, 0, 0], ["O", "4e", 0, 0.0766, 0.25], ["O", "8f", 0.1095, 0.1922, 0.6075], ["O", "8f", 0.2019, 0.4397, 0.9243]], "relaxed_in": "r²SCAN", "starting_structure": "a calculated one from the Alexandria database"}, "values": {"filled_shells": {"Ga 4s": {"electrons_per_atom": 0.5, "centre_eV": -5.9, "lower_mark_eV": -8.9, "upper_mark_eV": -3.2}, "Ga 4p": {"electrons_per_atom": 0.8, "centre_eV": -3.61, "lower_mark_eV": -6.5, "upper_mark_eV": -1.6}, "Te 5s": {"electrons_per_atom": 0.7, "centre_eV": -9.62, "lower_mark_eV": -11.7, "upper_mark_eV": -6.6}, "Te 5p": {"electrons_per_atom": 1.2, "centre_eV": -5.47, "lower_mark_eV": -7.4, "upper_mark_eV": -3.3}, "O 2p": {"electrons_per_atom": 5.0, "centre_eV": -2.22, "lower_mark_eV": -5.9, "upper_mark_eV": -0.6}}, "shares_within_0.3_eV_of_the_valence_band_top_percent": {"O 2p": 98, "the rest": 2}, "shares_within_0.3_eV_of_the_conduction_band_bottom_percent": {"O 2p": 33, "Te 5s": 24, "Ga 4s": 11, "Ga 4p": 1, "the rest": 31}, "shares_of_the_highest_filled_state_percent": {"O 2p": 99, "the rest": 1}, "shares_of_the_lowest_empty_state_percent": {"O 2p": 30, "Te 5s": 24, "Ga 4s": 12, "Ga 4p": 1, "the rest": 34}}, "ground_state": {"method": "r²SCAN", "program": "our DFT code", "energy_above_hull_meV_per_atom": 0, "magnetic_order": "none"}, "run_times": {"this_property": ["Our DFT code, r²SCAN single point with density of states (16 atoms, 100 k-points, 1,089-point k-mesh for the density of states): 53 s on 16 vCPUs (Intel Xeon)."]}}